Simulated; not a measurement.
{"formula": "C8H13N3O5", "space_group": "P2_1", "property": "electric field gradients and quadrupole couplings", "method": {"name": "r²SCAN+rVV10", "program": "dft", "known_error": "In our tests on 74 crystals, 83 quadrupole couplings of various elements lay typically 10% from the measured ones, and within 25% four times in five, though small ones can be far off."}, "notes": ["The gradients are for atoms at rest. Vzz is the tensor's principal value of largest size. A coupling is the size of eQVzz/h, for the isotope's tabulated quadrupole moment Q (Stone, IAEA, INDC(NDS)-0833, 2021). A site's number counts its element's sites in the structure's order.", "Our tests had no ²H, and no ¹⁴N in a molecule. Where water or a CH₃, NH₃ or NH₄ group turns, a measured coupling is an average, and can be far smaller.", "The remaining notes are on the crystal's structure and ground state.", "In a crystal of molecules, the gap in r²SCAN+rVV10 was typically 35 to 45% narrower than by G₀W₀ in our tests."], "caution": "Some of these results are doubtful; see the notes after them.", "structure": {"cell": {"a": 9.516, "b": 5.409, "c": 9.891, "beta": 107.26}, "sites": [["C", "2a", 0.075, 0, 0.1663], ["C", "2a", 0.1789, 0.42, 0.4769], ["C", "2a", 0.2299, 0.1028, 0.0101], ["C", "2a", 0.262, 0.3274, 0.624], ["C", "2a", 0.2807, 0.5762, 0.419], ["C", "2a", 0.2806, 0.7697, 0.1939], ["C", "2a", 0.3266, 0.5471, 0.7183], ["C", "2a", 0.4248, 0.6887, 0.6494], ["H", "2a", -0.0067, 0.7735, 0.2965], ["H", "2a", 0.0853, 0.531, 0.484], ["H", "2a", 0.1377, 0.2637, 0.4065], ["H", "2a", 0.1331, 0.095, 0.9182], ["H", "2a", 0.1941, 0.0138, 0.6928], ["H", "2a", 0.1615, 0.6535, 0.796], ["H", "2a", 0.2577, 0.2948, 0.0402], ["H", "2a", 0.3215, 0.0122, -0.0146], ["H", "2a", 0.3537, 0.2093, 0.6188], ["H", "2a", 0.3691, 0.4625, 0.4013], ["H", "2a", 0.3927, 0.4816, 0.8225], ["H", "2a", 0.4703, 0.8523, 0.7114], ["H", "2a", 0.515, 0.5685, 0.6415], ["O", "2a", 0.0267, 0.6439, 0.8862], ["O", "2a", 0.1667, 0.1903, 0.6824], ["O", "2a", 0.2144, 0.7121, 0.7306], ["O", "2a", 0.344, 0.7756, 0.5114], ["O", "2a", 0.395, 0.6885, 0.18], ["N", "2a", 0.0869, 0.8417, 0.2756], ["N", "2a", 0.2002, 0.9687, 0.125], ["N", "2a", 0.2041, 0.6789, 0.2829]], "relaxed_in": "r²SCAN+rVV10", "starting_structure": "a measured one from the Crystallography Open Database"}, "values": {"sites": {"C1": {"Vzz_1e21_V_per_m2": 2.01, "asymmetry": 0.67}, "C2": {"Vzz_1e21_V_per_m2": 0.79, "asymmetry": 0.91}, "C3": {"Vzz_1e21_V_per_m2": 3.85, "asymmetry": 0.04}, "C4": {"Vzz_1e21_V_per_m2": 3.7, "asymmetry": 0.18}, "C5": {"Vzz_1e21_V_per_m2": -3.52, "asymmetry": 0.86}, "C6": {"Vzz_1e21_V_per_m2": 2.05, "asymmetry": 0.77}, "C7": {"Vzz_1e21_V_per_m2": 3.84, "asymmetry": 0.03}, "C8": {"Vzz_1e21_V_per_m2": 4.12, "asymmetry": 0.23}, "H1": {"Vzz_1e21_V_per_m2": 2.41, "asymmetry": 0.25, "isotope": "2H", "quadrupole_coupling_size_MHz": 0.166, "highest_NQR_line_MHz": 0.135}, "H2": {"Vzz_1e21_V_per_m2": 2.68, "asymmetry": 0.05, "isotope": "2H", "quadrupole_coupling_size_MHz": 0.185, "highest_NQR_line_MHz": 0.141}, "H3": {"Vzz_1e21_V_per_m2": 2.75, "asymmetry": 0.03, "isotope": "2H", "quadrupole_coupling_size_MHz": 0.19, "highest_NQR_line_MHz": 0.144}, "H4": {"Vzz_1e21_V_per_m2": 2.83, "asymmetry": 0.06, "isotope": "2H", "quadrupole_coupling_size_MHz": 0.195, "highest_NQR_line_MHz": 0.149}, "H5": {"Vzz_1e21_V_per_m2": 3.07, "asymmetry": 0.21, "isotope": "2H", "quadrupole_coupling_size_MHz": 0.212, "highest_NQR_line_MHz": 0.17}, "H6": {"Vzz_1e21_V_per_m2": 3.32, "asymmetry": 0.14, "isotope": "2H", "quadrupole_coupling_size_MHz": 0.23, "highest_NQR_line_MHz": 0.18}, "H7": {"Vzz_1e21_V_per_m2": 2.72, "asymmetry": 0.08, "isotope": "2H", "quadrupole_coupling_size_MHz": 0.188, "highest_NQR_line_MHz": 0.145}, "H8": {"Vzz_1e21_V_per_m2": 2.77, "asymmetry": 0.07, "isotope": "2H", "quadrupole_coupling_size_MHz": 0.191, "highest_NQR_line_MHz": 0.147}, "H9": {"Vzz_1e21_V_per_m2": 2.61, "asymmetry": 0.1, "isotope": "2H", "quadrupole_coupling_size_MHz": 0.18, "highest_NQR_line_MHz": 0.139}, "H10": {"Vzz_1e21_V_per_m2": 2.56, "asymmetry": 0.04, "isotope": "2H", "quadrupole_coupling_size_MHz": 0.177, "highest_NQR_line_MHz": 0.135}, "H11": {"Vzz_1e21_V_per_m2": 2.63, "asymmetry": 0.04, "isotope": "2H", "quadrupole_coupling_size_MHz": 0.182, "highest_NQR_line_MHz": 0.138}, "H12": {"Vzz_1e21_V_per_m2": 2.58, "asymmetry": 0.07, "isotope": "2H", "quadrupole_coupling_size_MHz": 0.178, "highest_NQR_line_MHz": 0.137}, "H13": {"Vzz_1e21_V_per_m2": 2.59, "asymmetry": 0.06, "isotope": "2H", "quadrupole_coupling_size_MHz": 0.179, "highest_NQR_line_MHz": 0.137}, "O1": {"Vzz_1e21_V_per_m2": -11.5, "asymmetry": 0.87, "isotope": "17O", "quadrupole_coupling_size_MHz": 7.13, "highest_NQR_line_MHz": 1.93}, "O2": {"Vzz_1e21_V_per_m2": -16.1, "asymmetry": 0.93, "isotope": "17O", "quadrupole_coupling_size_MHz": 9.97, "highest_NQR_line_MHz": 2.67}, "O3": {"Vzz_1e21_V_per_m2": -16.4, "asymmetry": 0.92, "isotope": "17O", "quadrupole_coupling_size_MHz": 10.1, "highest_NQR_line_MHz": 2.72}, "O4": {"Vzz_1e21_V_per_m2": -18.9, "asymmetry": 0.86, "isotope": "17O", "quadrupole_coupling_size_MHz": 11.7, "highest_NQR_line_MHz": 3.16}, "O5": {"Vzz_1e21_V_per_m2": -12.4, "asymmetry": 0.63, "isotope": "17O", "quadrupole_coupling_size_MHz": 7.66, "highest_NQR_line_MHz": 2.16}, "N1": {"Vzz_1e21_V_per_m2": -10.3, "asymmetry": 0.84, "Vzz_axis": "at 74° to the line to its nearest atom, an H", "isotope": "14N", "quadrupole_coupling_size_MHz": 5.08, "highest_NQR_line_MHz": 4.88}, "N2": {"Vzz_1e21_V_per_m2": -7.41, "asymmetry": 0.04, "Vzz_axis": "at 86° to its shortest bond (to C)", "isotope": "14N", "quadrupole_coupling_size_MHz": 3.66, "highest_NQR_line_MHz": 2.78}, "N3": {"Vzz_1e21_V_per_m2": -11.9, "asymmetry": 0.54, "Vzz_axis": "at 74° to its shortest bond (to C)", "isotope": "14N", "quadrupole_coupling_size_MHz": 5.86, "highest_NQR_line_MHz": 5.18}}}, "ground_state": {"method": "r²SCAN+rVV10", "program": "dft", "energy_above_hull_meV_per_atom": 217, "magnetic_order": "none"}, "notes_on_the_results": {"notes": ["By Löwdin's projections, N1's p orbital along the axis of Vzz holds 1.64 electrons, and the two across it 1.17 each on average; N2's p orbital along the axis of Vzz holds 1.55 electrons, and the two across it 1.19 each on average; N3's p orbital along the axis of Vzz holds 1.63 electrons, and the two across it 1.10 each on average. These counts move charge from anions to cations, so they compare only between sites with like neighbours, and to about 0.03 electron. In our tests such counts followed large changes of a gradient, but not always those of about 10%.", "Where the asymmetry is near 1, Vzz's sign and axis say little.", "The remaining notes are on the crystal's structure and ground state.", "Its volume ends 6% smaller than in the measured structure from which it began. The calculation leaves out thermal and zero-point expansion."]}, "run_times": {"this_property": ["r²SCAN+rVV10 single point with electric field gradients (58 atoms, 80 k-points): 21 s on 16 vCPUs (AMD EPYC).", "r²SCAN+rVV10 single point (58 atoms, 80 k-points): 41 s on 16 vCPUs (Intel Xeon).", "Together these used 17 vCPU-minutes."]}}